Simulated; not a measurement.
{"formula": "Ba6Ag5Zn", "space_group": "Cmmm", "property": "orbital make-up of the electronic states", "method": {"name": "r²SCAN, with Löwdin's projections of the states", "program": "our DFT code", "known_error": "In our tests on 61 crystals, our DFT code and VASP agreed within 0.05 eV on a centre and 1 point on a share nine times in ten, but another choice of orbitals often changes a share by 10 to 60% of itself, and typically moves a centre by 0.1 eV, or by 0.3 for an early metal's d and 0.7 for a metal's p."}, "notes": ["Our DFT code projects the states on free atoms' orbitals, made orthogonal by Löwdin's method, and our own script averages over energy, so counts and shares are approximate.", "A shell's centre is the mean energy of the middle 80% of its filled states, over all its element's atoms, and its marks are the means around their 10% and 90% points. Its count includes its share of the bonds, so a formally empty shell has one too.", "In our tests against measurement (in arXiv:1505.05245 and arXiv:2007.11150), r²SCAN put the d states of Zn and Cd 1.6 to 3.2 eV too high.", "Energies are from the Fermi level, and states are counted down to −12 eV, or −17 for Ba 5p and Zn 3d. A shell may have gaps between its marks, so its centre is a mean and needn't be a level. Weight in a distant band can pull a mark far out, and the centre too.", "Densities of states are of both spins, and are converged to about 5%, except beside narrow peaks and in dips. Those at the Fermi level are averaged over about 0.1 eV, so beside a steep edge they take in its tail.", "The rest of the states lies in shells that aren't named, such as most elements' outer s, or in no orbital, as between the atoms. Most metals' empty p shells aren't projected on, so their neighbours' counts and shares take in part of that weight.", "The empty d shell of Ba is projected on for the shares, and not for the counts.", "The d shell of Ba is wide enough to take in part of the neighbours' states, so its weight at the Fermi level can be too high.", "These states are calculated without spin–orbit coupling, which would split Ba 5p."], "values": {"filled_shells": {"Ba 5p": {"electrons_per_atom": 6.0, "centre_eV": -14.34, "lower_mark_eV": -14.6, "upper_mark_eV": -14.1}, "Ag 4d": {"electrons_per_atom": 9.9, "centre_eV": -4.84, "lower_mark_eV": -5.0, "upper_mark_eV": -4.7}, "Zn 3d": {"electrons_per_atom": 10.0, "centre_eV": -7.25, "lower_mark_eV": -7.3, "upper_mark_eV": -7.2}}, "states_at_the_fermi_level_per_eV_per_atom": 0.96, "mean_states_per_eV_per_atom_in_ranges_from_the_fermi_level": {"−1.5 to 0 eV": 0.39, "−0.3 to 0 eV": 0.83, "0 to 0.3 eV": 0.95, "0 to 1.5 eV": 0.94}, "shares_at_the_fermi_level_percent": {"Ba 5d": 66, "Ag 4d": 2, "the rest": 33}, "states_at_the_fermi_level_per_eV_per_atom_of_its_element": {"Ba 5d": 1.26, "Ag 4d": 0.038, "Zn 3d": 0.007}}, "structure": {"cell": {"a": 5.779, "b": 17.321, "c": 8.162}, "sites": [["Ba", "4k", 0, 0, 0.2522], ["Ba", "8n", 0, 0.3341, 0.2521], ["Ag", "2b", 0.5, 0, 0], ["Ag", "4i", 0, 0.1681, 0], ["Ag", "4j", 0, 0.1644, 0.5], ["Zn", "2c", 0.5, 0, 0.5]], "relaxed_in": "r²SCAN", "starting_structure": "a calculated one from the Alexandria database"}, "ground_state": {"method": "r²SCAN", "program": "our DFT code", "energy_above_hull_meV_per_atom": 42, "magnetic_order": "none"}, "notes_on_the_results": {"notes": ["Within 1.5 eV of the Fermi level the density of states, per eV and atom and averaged over about 0.1 eV, is highest (1.56) at +1.25 eV. It stays above half of that from +0.93 to +1.43 eV. Within 1.5 eV of the Fermi level it is lowest (0.043) at the lower end of that range."]}, "run_times": {"this_property": ["Our DFT code, r²SCAN single point with density of states, 2 runs (12 atoms, 245 k-points, 1,152-point k-mesh for the density of states): 69 to 71 s each on 16 vCPUs (AMD EPYC).", "Of these, the runs added for the analysis of the shells (methods run: r²SCAN) used 19 vCPU-minutes.", "Of these, the runs added for the analysis of the Fermi level (methods run: r²SCAN) used 18 vCPU-minutes.", "A calculation may also rest on runs that weren't added for it."]}}